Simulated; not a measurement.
{"formula": "La2Ag3Zn4Ga", "space_group": "P-4m2", "property": "orbital make-up of the electronic states", "method": {"name": "r²SCAN, with Löwdin's projections of the states", "program": "our DFT code", "known_error": "In our tests on 61 crystals, our DFT code and VASP agreed within 0.05 eV on a centre and 1 point on a share nine times in ten, but another choice of orbitals often changes a share by 10 to 60% of itself, and typically moves a centre by 0.1 eV, or by 0.3 for an early metal's d and 0.7 for a metal's p."}, "notes": ["Our DFT code projects the states on free atoms' orbitals, made orthogonal by Löwdin's method, and our own script averages over energy, so counts and shares are approximate.", "A shell's centre is the mean energy of the middle 80% of its filled states, over all its element's atoms, and its marks are the means around their 10% and 90% points. Its count includes its share of the bonds, so a formally empty shell has one too.", "In our tests against measurement (in arXiv:1505.05245 and arXiv:2007.11150), r²SCAN put the d states of Zn and Cd 1.6 to 3.2 eV too high.", "Energies are from the Fermi level, and states are counted down to −12 eV, or −17 for La 5d, Zn 3d, Ga 4s and Ga 4p. A shell may have gaps between its marks, so its centre is a mean and needn't be a level. Weight in a distant band can pull a mark far out, and the centre too.", "Densities of states are of both spins, and are converged to about 5%, except beside narrow peaks and in dips. Those at the Fermi level are averaged over about 0.1 eV, so beside a steep edge they take in its tail.", "The d shell of La is wide enough to take in part of the neighbours' states, so its weight in the filled states and at the Fermi level can be too high.", "The f shell of La is empty in the free atom, so its count is mixed in from other states, and its weight in the filled states and at the Fermi level depends much on the projection."], "caution": "Some of these results are doubtful; see the notes after them.", "values": {"filled_shells": {"La 5d": {"electrons_per_atom": 2.4, "centre_eV": -2.03, "lower_mark_eV": -6.1, "upper_mark_eV": -0.2}, "La 4f": {"electrons_per_atom": 0.2, "centre_eV": -1.5, "lower_mark_eV": -5.5, "upper_mark_eV": -0.1}, "Ag 4d": {"electrons_per_atom": 9.8, "centre_eV": -5.25, "lower_mark_eV": -6.4, "upper_mark_eV": -4.5}, "Zn 3d": {"electrons_per_atom": 10.0, "centre_eV": -7.43, "lower_mark_eV": -7.6, "upper_mark_eV": -6.8}, "Ga 4s": {"electrons_per_atom": 1.4, "centre_eV": -6.21, "lower_mark_eV": -8.5, "upper_mark_eV": -2.3}, "Ga 4p": {"electrons_per_atom": 3.0, "centre_eV": -2.43, "lower_mark_eV": -6.3, "upper_mark_eV": -0.4}}, "states_at_the_fermi_level_per_eV_per_atom": 0.68, "mean_states_per_eV_per_atom_in_ranges_from_the_fermi_level": {"−1.5 to 0 eV": 0.47, "−0.3 to 0 eV": 0.63, "0 to 0.3 eV": 0.74, "0 to 1.5 eV": 0.5}, "shares_at_the_fermi_level_percent": {"La 5d": 43, "Ga 4p": 9, "La 4f": 4, "Ag 4d": 3, "Zn 3d": 1, "Ga 4s": 1, "the rest": 40}, "states_at_the_fermi_level_per_eV_per_atom_of_its_element": {"La 5d": 1.48, "La 4f": 0.13, "Ag 4d": 0.059, "Zn 3d": 0.01, "Ga 4s": 0.038, "Ga 4p": 0.6}}, "structure": {"cell": {"a": 4.387, "c": 10.759}, "sites": [["La", "2g", 0, 0.5, 0.2444], ["Ag", "1a", 0, 0, 0], ["Ag", "2g", 0, 0.5, 0.6319], ["Zn", "1c", 0.5, 0.5, 0.5], ["Zn", "1d", 0, 0, 0.5], ["Zn", "2g", 0, 0.5, 0.8705], ["Ga", "1b", 0.5, 0.5, 0]], "relaxed_in": "r²SCAN", "starting_structure": "a calculated one from the Alexandria database"}, "ground_state": {"method": "r²SCAN", "program": "our DFT code", "energy_above_hull_meV_per_atom": 71, "magnetic_order": "none"}, "notes_on_the_results": {"notes": ["Within 1.5 eV of the Fermi level the density of states, per eV and atom and averaged over about 0.1 eV, is highest (0.75) at +0.20 eV. It stays above half of that from −1.18 to +1.08 eV. Within 1.5 eV of the Fermi level it is lowest (0.33) at +1.25 eV.", "The rest of the states lies in shells that aren't named, such as most elements' outer s, or in no orbital, as between the atoms. At the Fermi level it is so large that the named shells are a poor description. Most metals' empty p shells aren't projected on, so their neighbours' counts and shares take in part of that weight."]}, "run_times": {"this_property": ["Our DFT code, r²SCAN single point with density of states (10 atoms, 256 k-points, 1,350-point k-mesh for the density of states): 38 s on 16 vCPUs (AMD EPYC)."]}}